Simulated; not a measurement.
{"formula": "Pd2ZnAl8", "space_group": "C2/m", "property": "optical response and colour of a metal", "method": {"name": "r²SCAN", "program": "dft", "known_error": "In our tests on 21 metals, its reflectance near 633 nm missed the measured one by 4 percentage points in the median, but by 19 to 28 in copper, TiN and AuAl₂, and in an earlier test by 38 in VN."}, "notes": ["The spectrum is that of independent particles, without local fields or spin–orbit coupling. The free electrons' damping isn't calculated, but taken as 0.1 eV. The transitions between bands are smeared by 0.1 eV, and their lifetimes, which would smooth peaks and dips, are left out.", "A reflectance is a flat surface's at normal incidence, and the colour is that of its mirror reflection in daylight. They and ε are means over polarisations. The film is free-standing and has that mean ε, and the sunlight is AM1.5G. The sphere is far smaller than the wavelength, and a value for a range is a mean over photon energy.", "The lowest plasmon is taken as the first energy at which ε₁ rises through zero with an ε₂ under 2, or under 5 if that zero is sharp. The strongest peak of energy loss can lie far higher. Over 8 eV ε₁ often grazes zero, so the plasmon can be many eV wide, and another zero could have counted. Its energy hasn't been tested against measurement."], "structure": {"cell": {"a": 7.015, "b": 14.036, "c": 4.776, "beta": 132.47}, "sites": [["Pd", "4g", 0, 0.3407, 0], ["Zn", "2a", 0, 0, 0], ["Al", "4h", 0, 0.1001, 0.5], ["Al", "4i", 0.4366, 0, 0.6849], ["Al", "8j", 0.2487, 0.3196, 0.7534]], "relaxed_in": "r²SCAN", "starting_structure": "a calculated one from the Alexandria database"}, "values": {"unscreened_plasma_energy_of_free_electrons_eV": 5.2, "least_unscreened_plasma_energy_over_polarisations_eV": 4.69, "polarisation_of_plasmon_and_onset": "in the direction in which the crystal conducts best", "lowest_plasmon_eV": 16.65, "interband_onset_eV": null, "reflectance_percent": {"450 nm": 72, "550 nm": 67, "633 nm": 67, "650 nm": 68}, "permittivity_at_633_nm": {"ε1": -8.5, "ε2": 39}, "interband_ε2": {"0.5 eV": 64, "0.75 eV": 58, "1 eV": 49, "1.25 eV": 50, "1.5 eV": 49, "2 eV": 37, "3 eV": 20, "5 eV": 4.8}, "plasmonic_quality_−ε1/ε2_at_633_nm": 0.22, "colour_CIELAB": {"L*": 86, "a*": 1, "b*": -3, "C*": 3}, "sunlight_absorbed_by_an_opaque_piece_percent": 31, "daylight_through_a_10_nm_film_percent": 10, "width_of_hyperbolic_range_eV": 0.0, "absorption_of_a_small_sphere_in_water_um2_per_um3": {"400 to 700 nm": 7.5, "700 to 1350 nm": 3.0}, "mean_interband_ε2_from_800_to_2500_nm": 53}, "ground_state": {"method": "r²SCAN", "program": "dft", "energy_above_hull_meV_per_atom": 54, "magnetic_order": "none"}, "notes_on_the_results": {"notes": ["The free electrons' plasma energy is 5.20 eV (5.9 at 26° from a, 4.9 along b and 4.7 at 16° from c). The plasmon is given for light polarised in the direction in which the crystal conducts best. With the transitions between bands, the lowest plasmon lies at 16.65 eV, where that polarisation's ε₁ rises through zero and ε₂, with the free electrons' part, is 0.43.", "For light polarised in the direction in which the crystal conducts best, the ε₂ of the transitions between bands is already over 1 at 0.3 eV, the lowest energy that is looked at, so no onset is given. A clear window, in which it stays under 1 just above the plasmon, is looked for only where the plasmon lies under 5 eV.", "At 633 nm, by axis, ε is −14 + 39i at 15° from c, −12 + 44i along b and 0.61 + 34i at 57° from a. Depending on the polarisation, the reflectance runs from 62 to 70%, a contrast of 9 points by the unrounded values.", "The absorption of a small sphere of it in water has no strong, clear peak between 0.5 and 5 eV, but rises to 85 μm² per μm³ by 5 eV. The sphere's plasmon needs ε₁ near −3.5 and a small ε₂.", "From 0.68 eV to 2.21 eV, ε₁ is negative for one polarisation and positive for another. But to count as hyperbolic it has to be larger in size than ε₂ in both, and no such range is 0.05 eV wide. Within that stretch it comes nearest at 1.12 eV, where ε is −8.9 + 49i at 14° from a and 9.1 + 52i at 29° from c."]}, "run_times": {"this_property": ["r²SCAN single point with independent-particle optics (11 atoms, 336 k-points, 168-point k-mesh for the optics, 101 bands, k·p interpolation between the k-points): 37 s on 16 vCPUs (AMD EPYC)."]}}